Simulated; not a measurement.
{"formula": "Sr2MgPtO6", "space_group": "R-3", "property": "plasma frequency and Fermi velocity", "method": {"name": "r²SCAN", "program": "The DFT code and BoltzTraP2 26.3.1", "known_error": "In our tests on 28 metals, its plasma frequencies missed the measured ones by 13% in the median and were mostly too high, most of all in the magnets Fe and FeSn, at 1.7 and 2.6 times the measured."}, "notes": ["BoltzTraP2 interpolated the bands from 825 irreducible k-points. The sums over the Fermi surface are at 300 K, without spin–orbit coupling. The plasma frequency is Drude's, unscreened. All electrons are taken to have one mean free path λ, which isn't calculated. Correlations that make electrons heavier are left out.", "These are the figures of the magnetic order that is given, and can change much with that order.", "The remaining notes are on the crystal's structure and ground state.", "Without a U, r²SCAN can turn an insulating oxide or halide with moments into a metal.", "The magnetic orders were compared without spin–orbit coupling, which is strong on Pt, and can change which is lowest.", "r²SCAN can give a metal moments that are too large, or that the real one lacks, and can choose the wrong order."], "caution": "The crystal's structure or ground state is in some doubt; see the notes after the results.", "structure": {"cell": {"a": 5.608, "c": 13.559}, "sites": [["Sr", "6c", 0, 0, 0.25], ["Mg", "3a", 0, 0, 0], ["Pt", "3b", 0, 0, 0.5], ["O", "18f", 0.0088, 0.4626, 0.2485]], "relaxed_in": "r²SCAN", "starting_structure": "a calculated one from the Open Quantum Materials Database"}, "values": {"plasma_frequency_eV": 1.79, "rms_fermi_velocity_1e5_m_per_s": 2.13, "resistivity_times_mean_free_path_1e-16_ohm_m2": 35.3, "lowest_plasma_frequency_eV": 1.75, "highest_plasma_frequency_eV": 1.88, "resistivity_times_mean_free_path_along_best_axis_1e-16_ohm_m2": 32.0, "resistivity_times_mean_free_path_along_worst_axis_1e-16_ohm_m2": 37.2, "spin_polarisation_of_current_percent": -100}, "ground_state": {"method": "r²SCAN", "program": "dft", "energy_above_hull_meV_per_atom": 0, "magnetic_order": "ferromagnetic", "kind_of_order_is_decided_in_this_method": false}, "notes_on_the_results": {"notes": ["The plasma frequency is 1.75 eV in the ab plane and 1.88 along c, with a root mean square of 1.79.", "The resistivity times λ is 37.2 × 10⁻¹⁶ Ω m² in the ab plane and 32.0 along c, with a harmonic mean of 35.3.", "The mean plasma frequency is 0.05 eV for the majority spin and 1.79 eV for the minority spin, which add in squares. In these sums the two spins have 0.00 and 0.33 states per eV and atom. With one relaxation time, the current's spin polarisation is 100%, in favour of the minority spin.", "The remaining notes are on the crystal's structure and ground state.", "The magnetic order is undecided, since the lowest states are too close to rank with confidence.", "By the formula's charges, its Pt has four 5d electrons, and in an octahedron spin–orbit coupling usually leaves such an ion with no moment (J = 0). So the real crystal may well have no moments on Pt, and no order of them. In our tests K₂OsBr₆ and Ba₂YIrO₆ kept their moments even with the coupling, though both are really non-magnetic (Warzanowski et al., doi:10.1103/PhysRevB.108.125120, 2023; and Hammerath et al., arXiv:1707.06027, 2017)."]}, "run_times": {"this_property": ["r²SCAN single point with band energies, 5 runs (10 atoms, 784 k-points, spin-polarised): from 17 s (bands at 115 k-points) to 42 s (bands at 825 k-points) on 16 vCPUs (AMD EPYC), summing to 2.1 min.", "BoltzTraP2, band interpolation and Boltzmann transport, 3 runs (10 atoms, 7 bands): from 4 s (294 irreducible k-points) to 9 s (825 irreducible k-points) on 4 vCPUs (AMD EPYC), summing to 18 s.", "Together these used 36 vCPU-minutes."]}}